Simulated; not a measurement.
{"fragment": "Mo(CH3)Cl3", "formula": "MoCH3Cl3", "face": "Mo(110)", "about": "Part of a network of reactions for the thermal atomic layer deposition of Mo on itself. The slab was cut from the crystal at rev-vdW-DF2's lattice (a = 3.149 Å), and is 6.7 Å thick, with its lowest 50% of atoms held. In rev-vdW-DF2's tests of this slab with Cl, CO and an adatom, a finer k-mesh than the energies' moved an energy of adsorption by up to 0.03 eV (1.5%), a wider cell (where the site was the same) by 0.02 eV (0.8%), and more held layers by 0.02 eV (0.9%), where the percentages are of those energies' mean size. ", "method": "Plane-wave PAW DFT. rev-vdW-DF2 made the structures and vibrations, from starts that learned potentials proposed, and r²SCAN+rVV10, optB88-vdW and RPBE are single points on those structures. optB88-vdW is close kin to rev-vdW-DF2, so their agreement shows little, and RPBE has no dispersion, so it binds large fragments too weakly. A star marks what is adsorbed. Each fragment is alone in its cell on a clean face, where a film that grows is crowded and rough. Energies are electronic, with no zero-point energy unless they say so. The slab is Mo64, with its lowest 32 atoms held, in a cell of 1.12 nm² by 22.5 Å, with a dipole correction. Its k-mesh is 2×2 shifted for structures and 3×3 for energies, which are extrapolated from a Gaussian smearing of 0.2 eV. Each energy had a search for lower electronic states. rev-vdW-DF2's also tested for a magnet, and the other methods have spin only where it found one. Free molecules and solids were relaxed in rev-vdW-DF2 too, in cells and meshes of their own, and each method has one cutoff for them and the slab. Atoms count as bonded within 1.22 times the sum of their covalent radii plus 0.1 Å, and hollows of different stacking aren't told apart. Wavenumbers are with the slab held still, so by the reduced mass the stretch of a bond to one of its atoms is too low, by up to about half where that atom is much the lighter.", "search": "The learned potential PET-MAD relaxed 112 starts, which were made by docking it at random sites. It then tried 96 changes to the lowest. Another learned potential relaxed 144 more starts. DFT relaxed 5 of the proposed structures.", "known_errors": ["Against 9 binding energies of H, O and small molecules on Ru, Rh and Ir, derived from measurements, the mean absolute error was 0.33 eV (29% of the mean size) in rev-vdW-DF2, 0.49 (43%) in r²SCAN+rVV10, 0.33 (29%) in optB88-vdW and 0.29 (25%) in RPBE. In rev-vdW-DF2, all of them were too strong. RPBE's error is mostly that of NH₃ and two alkanes, which it binds too weakly or not at all. In rev-vdW-DF2, 7 differences between them of over 0.2 eV (0.61 on average) were 25% off, and 100% had the right sign. So rev-vdW-DF2 missed our pass mark (0.2 eV and 25%, with differences under 50% off and 85% right in sign). Trends between faces are barely tested. No measured case had a halogen, a precursor or a large ligand, or was on Mo or a compound.", "In all 26 whole reactions that were checked against tabulated enthalpies (of metal halides, carbonyls and RuO₄), all four methods put the way from the gaseous precursor to the film too far uphill, by a mean 1.6 to 1.9 eV a molecule (47% to 57% of the mean size). Their spread doesn't show this error, and how it's shared among the steps is unknown.", "A random 75 early fragments were searched again, about three times as hard and from another seed. In rev-vdW-DF2 that found a state over 0.1 eV lower (3% of a mean formation energy) in 6 of them, by at most 0.8 eV. The larger ones among them had had about 50 to 65 starts on PET-MAD, where later ones have 112."], "first_starts_that_became_something_else_on_PET-MAD": {"Mo(CH3)Cl* + 2 Cl*": 23, "Mo(CH3)Cl2* + Cl*": 12, "MoCl2* + CH3* + Cl*": 4, "Mo(CH3)* + 3 Cl*": 1, "others": 1}, "formation_energy_eV": {"reaction": "Mo(solid) + CH4(g) + 3 HCl(g) → Mo(CH3)Cl3* + 2 H2(g)", "rev-vdW-DF2": -4.27, "r²SCAN+rVV10": -4.65, "optB88-vdW": -4.43, "RPBE": -2.42, "range": "2.23 eV, 57% of their mean size (0.38 eV without RPBE)", "signs": "agree"}, "in_rev-vdW-DF2": {"bonded": "Mo to 4 Mo; C to 1 Mo; H to 1 Mo; Cl to 1 Mo (×2); Cl to 3 Mo", "bonds_to_the_slab_Å": {"Mo1–Mo(s)": [2.5, 2.6, 3.01, 3.02], "C2–Mo(s)": [2.38], "H5–Mo(s)": [2.06], "Cl6–Mo(s)": [2.52], "Cl7–Mo(s)": [2.53], "Cl8–Mo(s)": [2.52, 2.62, 2.63]}, "own_bonds_Å": {"Mo1–C2": 2.17, "C2–H3": 1.1, "C2–H4": 1.1, "C2–H5": 1.15, "Mo1–Cl6": 2.4, "Mo1–Cl7": 2.42}, "bader_charge_e": -1.41, "bader_charges_e": {"Mo1": 0.78, "C2": -0.44, "H3": 0.03, "H4": 0.03, "H5": -0.04, "Cl6": -0.58, "Cl7": -0.59, "Cl8": -0.61}, "work_function_eV": {"clean": 4.84, "with_it": 4.51}, "d_band_centre_of_the_bonded_atoms_when_clean_eV": -0.21, "largest_move_of_a_slab_atom_Å": 0.18, "wavenumbers_cm-1": "66 71 78 116 136 149 161 173 176 191 212 220 270 299 307 469 674 709 1227 1256 1393 2323 2916 2987", "poses_and_their_eV_above_it_on_the_structures_mesh": [["Mo to 4 Mo; C to 1 Mo; H to 1 Mo; Cl to 1 Mo (×2); Cl to 3 Mo", 0.0], ["Mo to 3 Mo; C to 1 Mo; H to 1 Mo; Cl to 3 Mo (×2); Cl to 2 Mo", 0.03], ["Mo to 4 Mo; C to 3 Mo; Cl to 1 Mo (×2); Cl to 3 Mo", 0.05], ["Mo to 4 Mo; C to 1 Mo; H to 1 Mo; Cl to 2 Mo; Cl to 3 Mo; Cl to 1 Mo", 0.12]], "structure_Å": "Mo1 0.00 0.00 2.08; C2 -1.41 -1.58 2.53; H3 -0.83 -2.25 3.20; H4 -2.25 -1.13 3.06; H5 -1.91 -2.33 1.81; Cl6 1.90 -1.36 2.62; Cl7 -1.80 1.53 2.60; Cl8 2.28 1.99 1.98; Mo(s) 1.73 -1.49 0.10; Mo(s) 0.78 1.16 0.01; Mo(s) -1.04 -1.45 0.18; Mo(s) -1.97 1.17 0.10; Mo(s) 2.55 3.73 0.02; Mo(s) 3.59 1.10 0.03"}, "run_times": ["a search for a fragment's poses with the learned potential PET-MAD (72 atoms): 806 s on 16 vCPUs (Intel Xeon).", "relaxations with a learned potential, and not DFT (72 atoms): 25 s on one shared H100.", "rev-vdW-DF2 relaxation of a slab, 6 runs (64 to 72 atoms): 29 to 433 s each on 16 vCPUs (AMD EPYC, Intel Xeon).", "rev-vdW-DF2 single point on a slab, with a search for lower electronic states, 4 runs (64 to 72 atoms): 19 to 374 s each on 16 vCPUs (AMD EPYC, Intel Xeon).", "r²SCAN+rVV10 single point on a slab, with a search for lower electronic states, 2 runs (64 to 72 atoms): 123 to 520 s each on 16 vCPUs (AMD EPYC, Intel Xeon).", "optB88-vdW single point on a slab, with a search for lower electronic states, 2 runs (64 to 72 atoms): 37 to 152 s each on 16 vCPUs (AMD EPYC, Intel Xeon).", "RPBE single point on a slab, with a search for lower electronic states, 2 runs (64 to 72 atoms): 32 to 60 s each on 16 vCPUs (AMD EPYC, Intel Xeon).", "rev-vdW-DF2 force constants of an adsorbate by finite differences in the DFT code, 2 runs (72 atoms): 339 to 1,712 s each on 16 vCPUs (AMD EPYC, Intel Xeon)."]}